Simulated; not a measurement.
{"property": "energy of a planar fault in a random alloy", "host": "Cu", "host_structure": "fcc", "alloy": "Cu(1−x)Zn(x) at x = 0.25", "fault": "intrinsic stacking fault on (1 1 1)", "series": ["The intrinsic stacking fault on (1 1 1) in fcc Cu(1−x)Zn(x)"], "definition": "The energy is the excess over the same cell before it slips, for each unit of area. It's the mean over six planes, each slipped in turn, with no atoms changing places, and so with no segregation. The alloy is taken as random, in the host's structure, and needn't be stable so. A negative energy means that the faulted alloy lies below the perfect one.", "method": "r²SCAN, with plane waves and PAW, in a leaning periodic cell of 72 atoms with no vacuum, and one fault in its 13 Å. The cell is a special quasirandom one of our own making, with as many guests in each plane, annealed so that their pairs, and the changes in those on slipping, are near a random alloy's. Its volume and atoms were relaxed. After each slip the atoms and the cell's height relaxed again. The plane waves faded out smoothly about a cutoff of 450 eV, with Gaussian smearing of 0.2 eV, and energies are taken to zero width. It was relaxed on 3×3×2 k-points, and its energy is on 6×6×4. The DFT code's search for lower electronic states ran on each final structure, on the coarser mesh, and included magnetic ones. PBEsol and RPBE repeated every slip as single points on r²SCAN's structures, at 360 and 360 eV. The structures were scaled by 0.997 for PBEsol and 1.027 for RPBE, which brings the pure host to that functional's own volume. There is no spin–orbit coupling, and no vibration or temperature. r²SCAN took 3 such cells, from different seeds, and the energy is their mean. The other methods took the first alone, and add r²SCAN's change from that to the mean. The details below are the first's.", "known_errors": "The changes from the pure host missed their check against six measured alloys, of Cu, Ag, Ni and Ge. All fell, as measured, but five fell too far, and the median error was 91% (19 mJ/m²). In Cu that can take the energy below zero, where the measured ones stay positive. The one semiconductor was GeSi, whose measured change is within its own error. Real alloys needn't be random. Denser k-meshes moved three metallic alloys' energies by about 2 mJ/m² or less, which is up to a third of a small one. Six pure metals in this short cell were within 3 mJ/m² of their own records, which is 16% for Ag. Dilute cells from different seeds can be alike, and then understate the error. ", "fault_energy_mJ_per_m2": {"r2SCAN": -5.9, "PBEsol": -9.6, "RPBE": -1.5}, "agreement": "A method is within 3 of zero, so the sign is unsure. They span 8.1, or 143% of their mean size.", "by_cell_r2SCAN_mJ_per_m2": [-7.3, -5.2, -5.3], "by_slip_mJ_per_m2": {"r2SCAN": [-8.8, 3.7, -4.8, -34.7, -20.6, 21.6], "PBEsol": [-12.6, -0.2, -8.2, -38.7, -24.1, 17.9], "RPBE": [-4.5, 6.0, 0.0, -26.1, -13.7, 21.5]}, "standard_deviation_of_single_slips_r2SCAN_mJ_per_m2": 19.4, "at_the_fault_r2SCAN": {"on_the_coarser_mesh_mJ_per_m2": 16.6, "expansion_along_the_normal_ang": 0.01, "bonds_across_a_plane": {"Cu–Cu": {"count": 20.3, "mean_ang": 2.566}, "Cu–Zn": {"count": 13.3, "mean_ang": 2.564}, "Zn–Zn": {"count": 2.3, "mean_ang": 2.628}}}, "before_the_slip_r2SCAN": {"a_ang": 3.628, "a_over_the_host's": 1.0145, "bonds_in_the_cell": {"Cu–Cu": {"count": 242.0, "mean_ang": 2.558}, "Cu–Zn": {"count": 164.0, "mean_ang": 2.566}, "Zn–Zn": {"count": 26.0, "mean_ang": 2.628}}, "mean_bader_charges_e": {"Zn": 0.18, "Cu": -0.06}, "cell_ang": [[7.695, -4.443, 0.0], [0.0, 8.886, 0.0], [0.0, 0.0, 12.566]], "atoms_ang": ["Zn 1.235 0.738 1.087", "Zn 2.591 2.997 1.046", "Cu 3.852 0.760 1.041", "Cu 5.147 2.974 1.037", "Cu 6.414 0.748 1.022", "Cu -0.021 7.407 1.029", "Cu 1.293 5.179 1.036", "Cu 2.554 -1.498 1.046", "Cu 3.868 5.177 1.060", "Zn 5.168 -1.484 1.048", "Cu 6.408 -3.716 1.059", "Cu 0.006 2.975 1.058", "Cu 2.552 1.498 3.160", "Cu 3.854 3.725 3.160", "Zn 5.112 1.527 3.143", "Cu 6.411 3.735 3.142", "Zn 0.023 5.939 3.071", "Cu 1.260 -0.722 3.142", "Cu 2.581 5.907 3.126", "Zn 3.807 -0.739 3.138", "Cu 5.143 -2.972 3.147", "Cu 6.418 -0.742 3.140", "Cu -0.010 1.499 3.166", "Cu 1.298 3.693 3.140", "Cu -0.003 0.017 5.229", "Cu 1.311 2.207 5.226", "Cu 2.563 0.021 5.242", "Cu 3.848 2.235 5.248", "Cu 5.119 0.002 5.233", "Cu 6.409 2.239 5.231", "Zn 0.004 4.398 5.209", "Zn 1.297 6.690 5.228", "Cu 2.582 4.432 5.236", "Zn 3.899 -2.255 5.267", "Cu 5.144 4.425 5.244", "Cu 6.428 -2.245 5.233", "Cu 1.296 0.735 7.316", "Cu 2.581 2.988 7.315", "Cu 3.827 0.756 7.299", "Cu 5.107 2.981 7.337", "Zn 6.355 0.763 7.329", "Zn -0.008 7.454 7.367", "Cu 1.281 5.181 7.331", "Cu 2.568 -1.487 7.324", "Cu 3.847 5.171 7.346", "Cu 5.143 -1.497 7.333", "Cu 6.393 -3.712 7.332", "Zn 0.036 2.897 7.341", "Zn 2.546 1.545 9.393", "Cu 3.856 3.719 9.427", "Cu 5.123 1.499 9.434", "Cu 6.395 3.700 9.446", "Cu -0.010 5.926 9.424", "Cu 1.273 -0.735 9.429", "Cu 2.555 5.909 9.396", "Zn 3.843 -0.757 9.364", "Cu 5.138 -2.992 9.417", "Zn 6.441 -0.760 9.493", "Cu -0.013 1.447 9.438", "Cu 1.293 3.728 9.435", "Cu -0.021 -0.010 11.517", "Cu 1.264 2.234 11.519", "Zn 2.561 0.035 11.535", "Cu 3.864 2.240 11.514", "Cu 5.124 0.007 11.527", "Cu 6.387 2.210 11.515", "Cu -0.005 4.422 11.539", "Zn 1.226 6.624 11.509", "Cu 2.569 4.426 11.504", "Zn 3.873 -2.294 11.509", "Cu 5.146 4.416 11.521", "Cu 6.436 -2.256 11.538"]}, "run_times": ["r²SCAN relaxation of the perfect crystal, in the DFT code (1 atoms): 12 s on 8 vCPUs (AMD EPYC).", "r²SCAN relaxation and single point of the perfect alloy, in the DFT code, 3 runs (72 atoms): 664 to 1,043 s each on 16 vCPUs (AMD EPYC).", "r²SCAN relaxation and single point of the alloy, slipped on one plane, in the DFT code, 18 runs (72 atoms): 391 to 522 s each on 16 vCPUs (AMD EPYC).", "PBEsol search for the perfect crystal's volume, in the DFT code (1 atoms): 4 s on 8 vCPUs (AMD EPYC).", "PBEsol single points on r²SCAN's structures, in the DFT code, 7 runs (72 atoms): 174 to 202 s each on 16 vCPUs (AMD EPYC).", "RPBE search for the perfect crystal's volume, in the DFT code (1 atoms): 6 s on 8 vCPUs (AMD EPYC).", "RPBE single points on r²SCAN's structures, in the DFT code, 7 runs (72 atoms): 161 to 180 s each on 16 vCPUs (AMD EPYC)."]}